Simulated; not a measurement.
{"formula": "Zr2Fe15Al2", "space_group": "R-3m", "property": "relaxed structure and formation energy", "method": {"name": "r²SCAN", "program": "dft", "known_error": "On magnetic metals in our tests, it missed measured formation enthalpies by 0.08 eV per atom and volumes by 2% on average. Its competing phases and elements may have used any of our builds. Put on one zero, their energies agreed within 0.13 meV per atom in nine of ten, but about one magnetic run in fifty ended in another state."}, "notes": ["A learned potential took the relaxation's first steps, and DFT finished it. No distortion of lower symmetry was looked for, except any that an order of spins or orbitals brings, so the crystal may be unstable against one.", "The hull is built from a list of measured and predicted phases of these elements, in the same method. Most of those were relaxed by a learned potential and then loosely by DFT, which in a few left the potential's cell as it was.", "In our tests the cohesive energies of 22 transition metals missed by 0.4 eV per atom on average, and a compound carries its elements' errors in proportion.", "The states at the Fermi level are averaged over about 0.1 eV.", "A label such as Fe1 counts that element's sites, in the structure's order.", "The formation energy is relative to ω-Zr (lower in r²SCAN than its usual form), ferromagnetic bcc Fe and fcc Al.", "Our list of phases has no other structure of this formula, so none was compared.", "r²SCAN puts the magnetic metals Cr, Fe and Co too low in energy beside many of their compounds, so one that has been made can seem unstable, most of all where that element is among its competing phases. In our tests, the formation energies of CoSb, Co₂P, Zr₂Co, HfCo₂, FeGe, FeSi and Cr₃Si lay about 0.1 to 0.2 eV per atom above measured ones, but those of Pt's alloys with Cr or Fe (CrPt₃, FePt, FePt₃ and Fe₃Pt) lay about as far below.", "r²SCAN can give a metal moments that are too large, or that the real one lacks, and can choose the wrong order."], "values": {"formation_energy_eV_per_atom": -0.058, "energy_above_hull_meV_per_atom": 94, "cohesive_energy_eV_per_atom": 4.72, "band_gap_eV": 0.0, "states_at_fermi_level_per_eV_per_atom": 0.65, "unenhanced_sommerfeld_coefficient_mJ_per_K2_per_mol_of_atoms": 1.53, "density_g_per_cm3": 7.04, "volume_Å3_per_atom": 13.34, "magnetic_order": "ferrimagnetic", "kind_of_order_is_decided_in_this_method": true, "net_moment_μB_per_formula_unit": 35.2, "dimensions_of_bonding": 3, "is_polar": false, "nearest_neighbours_Å": {"Fe–Fe": 2.41, "Fe–Al": 2.55, "Zr–Fe": 2.93}, "neighbours": {"Zr": "18 Fe at 2.93 to 3.32 Å, 1 Al at 3.03 Å and 1 Zr at 3.72 Å", "Fe1": "8 Fe at 2.44 Å, 2 Al at 2.55 Å and 2 Zr at 3.32 Å [icosahedron]", "Fe2": "8 Fe at 2.44 to 2.58 Å, 2 Al at 2.89 Å and 2 Zr at 2.93 Å", "Fe3": "8 Fe at 2.41 to 2.55 Å, 1 Al at 2.60 Å and 3 Zr (1 at 2.98, 1 at 3.10 and 1 at 3.28 Å) [distorted icosahedron]", "Al": "12 Fe (3 at 2.55, 3 at 2.60 and 6 at 2.89 Å), 1 Al at 2.60 Å and 1 Zr at 3.03 Å"}, "lowest_mixture_of_other_formulas": [{"formula": "Fe5Al", "space_group": "C2/m", "share_of_atoms": 0.632, "formation_energy_eV_per_atom": -0.138, "structure_is_by_analogy": true}, {"formula": "ZrFe2", "space_group": "Fd-3m", "share_of_atoms": 0.263, "formation_energy_eV_per_atom": -0.199, "structure_is_from": "the Materials Project"}, {"formula": "ZrFe5", "space_group": "F-43m", "share_of_atoms": 0.105, "formation_energy_eV_per_atom": -0.113, "structure_is_by_analogy": true}], "energy_above_that_mixture_meV_per_atom": 94}, "structure": {"cell": {"a": 8.419, "c": 12.387}, "sites": [["Zr", "6c", 0, 0, 0.3498], ["Fe", "9d", 0.5, 0, 0.5], ["Fe", "18f", 0.3066, 0, 0], ["Fe", "18h", 0.1651, 0.8349, 0.4922], ["Al", "6c", 0, 0, 0.105]], "relaxed_in": "r²SCAN", "before_relaxation": {"source": "a calculated one from the Alexandria database", "space_group": "R-3m", "cell": {"a": 8.248, "c": 12.455}, "sites": [["Zr", "6c", 0, 0, 0.3479], ["Fe", "9d", 0.5, 0, 0.5], ["Fe", "18f", 0.3096, 0, 0], ["Fe", "18h", 0.1652, 0.8348, 0.4918], ["Al", "6c", 0, 0, 0.1026]]}}, "run_times": {"relaxation_and_ground_state": ["The learned potential PET-OMat, first guess at the structure, which DFT may not use (19 atoms): 13 s on 4 vCPUs (AMD EPYC).", "r²SCAN single point (19 atoms, 50 k-points, spin-polarised): 67 s on 4 vCPUs (Intel Xeon).", "r²SCAN single point (19 atoms, 175 k-points, spin-polarised, light settings): 33 s on 16 vCPUs (Intel Xeon).", "r²SCAN relaxation, 3 runs (spin-polarised): from 41 s (19 atoms, 175 k-points, 8 steps) to 81 s (38 atoms, 108 k-points, 7 steps) on 16 vCPUs (Intel Xeon), summing to 2.9 min.", "r²SCAN single point (19 atoms, 175 k-points, light settings): 23 s on 4 vCPUs (Intel Xeon).", "r²SCAN single point, 14 runs (spin-polarised): from 11 s to 2.0 min (both of those: 19 atoms, 175 k-points, light settings) on 16 vCPUs (Intel Xeon), summing to 10 min.", "r²SCAN single point with band energies (19 atoms, 400 k-points, bands at 110 k-points, spin-polarised): 66 s on 16 vCPUs (Intel Xeon).", "Together these used 4.1 vCPU-hours."]}}